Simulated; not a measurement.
{"formula": "Ca4PtN", "space_group": "C2/c", "property": "relaxed structure and formation energy", "method": {"name": "r²SCAN", "program": "our DFT code", "known_error": "On alloys and other crystals with few anions or none in our tests, it missed measured formation enthalpies by 0.05 eV per atom and volumes by 1.5% on average. Its competing phases and elements may have used any of our builds. Put on one zero, their energies agreed within 0.13 meV per atom in nine of ten, but about one magnetic run in fifty ended in another state."}, "notes": ["A learned potential took the relaxation's first steps, and DFT finished it. No distortion of lower symmetry was looked for, except any that an order of spins or orbitals brings, so the crystal may be unstable against one.", "The values with spin–orbit coupling rest on a further run, with no atom moved. All the others leave it out. In our tests on six compounds, our DFT code and VASP differed by 0.01 eV per atom on average in the coupling's effect on the formation energy.", "The hull is built from a list of measured and predicted phases of these elements, in the same method. Most of those were relaxed by a learned potential and then loosely by DFT, which in a few left the potential's cell as it was.", "In our tests the cohesive energies of 22 transition metals missed by 0.4 eV per atom on average, and a compound carries its elements' errors in proportion.", "The states at the Fermi level are averaged over about 0.1 eV.", "A label such as Ca1 counts that element's sites, in the structure's order.", "The formation energy is relative to fcc Ca, fcc Pt and N₂ molecules.", "Our list of phases has no other structure of this formula, so none was compared."], "structure": {"cell": {"a": 8.405, "b": 13.984, "c": 6.284, "beta": 126.75}, "sites": [["Ca", "8f", 0.1376, 0.1974, 0.1446], ["Ca", "8f", 0.2381, 0.0341, 0.7128], ["Pt", "4e", 0, 0.6329, 0.25], ["N", "4e", 0, 0.0714, 0.25]], "relaxed_in": "r²SCAN", "before_relaxation": {"source": "a calculated one from the Alexandria database", "space_group": "C2/c", "cell": {"a": 8.492, "b": 14.041, "c": 6.318, "beta": 126.93}, "sites": [["Ca", "8f", 0.1372, 0.1984, 0.1437], ["Ca", "8f", 0.2383, 0.0349, 0.7106], ["Pt", "4e", 0, 0.632, 0.25], ["N", "4e", 0, 0.0733, 0.25]]}}, "values": {"formation_energy_eV_per_atom": -0.764, "energy_above_hull_meV_per_atom": 93, "cohesive_energy_eV_per_atom": 3.9, "band_gap_eV": 0.0, "states_at_fermi_level_per_eV_per_atom": 0.4, "unenhanced_sommerfeld_coefficient_mJ_per_K2_per_mol_of_atoms": 0.93, "density_g_per_cm3": 4.15, "volume_Å3_per_atom": 24.66, "magnetic_order": "none", "formation_energy_with_spin_orbit_eV_per_atom": -0.747, "band_gap_with_spin_orbit_eV": 0.0, "states_at_fermi_level_with_spin_orbit_per_eV_per_atom": 0.4, "dimensions_of_bonding": 3, "is_polar": false, "nearest_neighbours_Å": {"Ca–N": 2.4, "Ca–Pt": 2.85}, "neighbours": {"Ca1": "1 N at 2.41 Å and 2 Pt at 2.85 and 3.11 Å", "Ca2": "2 N at 2.40 and 2.61 Å (96° apart) and 2 Pt at 3.04 and 3.12 Å", "Pt": "8 Ca at 2.85 to 3.12 Å", "N": "6 Ca (2 at 2.40, 2 at 2.41 and 2 at 2.61 Å)"}, "shortest_distances_of_other_pairs_Å": {"Ca–Ca": 3.28}, "lowest_mixture_of_other_formulas": [{"formula": "Ca2N", "space_group": "R-3m", "share_of_atoms": 0.5, "formation_energy_eV_per_atom": -0.897, "structure_is_from": "the Materials Project"}, {"formula": "Ca7Pt3", "space_group": "Pnma", "share_of_atoms": 0.333, "formation_energy_eV_per_atom": -0.769, "structure_is_by_analogy": true}, {"formula": "Ca3Pt2", "space_group": "R-3", "share_of_atoms": 0.167, "formation_energy_eV_per_atom": -0.911, "structure_is_from": "the Materials Project"}], "energy_above_that_mixture_meV_per_atom": 93}, "notes_on_the_results": {"notes": ["No moments survive from a start with parallel spins."]}, "run_times": {"relaxation_and_ground_state": ["The learned potential PET-MAD, first guess at the structure, which DFT may not use (12 atoms): 11 s on 4 vCPUs (AMD EPYC).", "Our DFT code, r²SCAN single point, 2 runs (12 atoms): 8 s (120 k-points, light settings) and 34 s (36 k-points, spin-polarised) on 4 vCPUs.", "Our DFT code, r²SCAN single point, 2 runs (12 atoms): 7 s (120 k-points, spin-polarised, light settings) and 10 s (324 k-points) on 16 vCPUs (AMD EPYC).", "Our DFT code, r²SCAN relaxation (12 atoms, 144 k-points, 5 steps): 16 s on 16 vCPUs (AMD EPYC).", "Our DFT code, r²SCAN single point with band energies (12 atoms, 175 k-points, bands at 215 k-points): 11 s on 16 vCPUs (AMD EPYC).", "Our DFT code, r²SCAN single point with density of states (12 atoms, 75 k-points, 600-point k-mesh for the density of states): 12 s on 16 vCPUs (AMD EPYC).", "Our DFT code, r²SCAN+SOC single point with density of states (12 atoms, 75 k-points, 600-point k-mesh for the density of states): 29 s on 16 vCPUs (AMD EPYC).", "Together these used 26 vCPU-minutes."]}}